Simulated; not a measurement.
{"formula": "Nd5Mn2O12", "space_group": "C2/m", "property": "relaxed structure and formation energy", "method": {"name": "r²SCAN+U (U = 1.7 eV on Mn)", "program": "our DFT code", "known_error": "On oxides and halides with a U in our tests, it missed measured formation enthalpies by 0.03 eV per atom and volumes by 1% on average. Its competing phases and elements may have used any of our builds. Put on one zero, their energies agreed within 0.13 meV per atom in nine of ten, but about one magnetic run in fifty ended in another state."}, "notes": ["A learned potential took the relaxation's first steps, and DFT finished it. No distortion of lower symmetry was looked for, except any that an order of spins or orbitals brings, so the crystal may be unstable against one.", "The hull is built from a list of measured and predicted phases of these elements, in the same method. Most of those were relaxed by a learned potential and then loosely by DFT, which in a few left the potential's cell as it was.", "The energies of the metals with a U, and of O₂, F₂ and Cl₂, each have a shift that is fitted to measured formation enthalpies.", "The states at the Fermi level are averaged over about 0.1 eV.", "A label such as Nd1 counts that element's sites, in the structure's order.", "The formation energy is relative to double hcp Nd, Mn's fitted energy and O₂'s fitted energy.", "Our list of phases has no other structure of this formula, so none was compared.", "Nd is calculated as trivalent, with its 4f electrons held in the core, so their moment and levels are left out. Its PAW file is pslibrary's, regenerated with an added f projector that was set by agreement with VASP.", "Holding 4f in the core leaves false steps in formation energy from one lanthanide to the next. In our tests against measurement, and relative to La₂O₃, the sesquioxides in plain r²SCAN are bound too weakly by 0.4 eV for each Pr, 0.25 for Nd and 0.1 for Sm, and too strongly by up to 0.1 for Tb to Er and 0.2 for Tm. Gd's and Lu's, with 4f in the valence, are 0.15 and 0.2 too weak on that scale. The steps are smaller in alloys. The energy above the hull mostly cancels these steps. A frozen 4f shell overstates the lanthanides' contraction.", "r²SCAN+U can choose the wrong magnetic order, or give one to a crystal that really has none."], "caution": "Some of these results are doubtful; see the notes after them.", "values": {"formation_energy_eV_per_atom": -3.087, "energy_above_hull_meV_per_atom": 0, "band_gap_eV": 0.0, "states_at_fermi_level_per_eV_per_atom": 0.37, "unenhanced_sommerfeld_coefficient_mJ_per_K2_per_mol_of_atoms": 0.88, "density_g_per_cm3": 6.34, "volume_Å3_per_atom": 14.09, "magnetic_order_without_4f_moments": "ferromagnetic", "kind_of_order_is_decided_in_this_method": true, "net_moment_without_4f_moments_μB_per_formula_unit": 5.0, "dimensions_of_bonding": 3, "is_polar": false, "nearest_neighbours_Å": {"Mn–O": 1.88, "Nd–O": 2.37}, "neighbours": {"Nd1": "6 O (4 at 2.37 and 2 at 2.50 Å) [NdO₆ octahedron, angles 76 to 104°]", "Nd2 and Nd3": "7 O at 2.37 to 2.47 Å", "Mn": "6 O (2 at 1.88, 2 at 1.91 and 2 at 1.96 Å) [MnO₆ octahedron, angles 80 to 98°]", "O1": "2 Mn at 1.91 Å (97° apart) and 1 Nd at 2.50 Å", "O2": "2 Mn at 1.96 Å (100° apart) and 2 Nd at 2.43 Å", "O3": "4 Nd (2 at 2.37 and 2 at 2.38 Å)", "O4": "1 Mn at 1.88 Å and 3 Nd (1 at 2.38, 1 at 2.46 and 1 at 2.47 Å)"}, "shortest_distances_of_other_pairs_Å": {"Mn–Mn": 2.86, "Nd–Mn": 3.39, "Nd–Nd": 3.62}, "lowest_mixture_of_other_formulas": [{"formula": "Nd8Mn7O24", "space_group": "P-1", "share_of_atoms": 0.587, "formation_energy_eV_per_atom": -2.955, "structure_is_by_analogy": true}, {"formula": "Nd2O2(O2)", "space_group": "C2/m", "share_of_atoms": 0.338, "formation_energy_eV_per_atom": -3.175, "structure_is_from": "the Materials Project"}, {"formula": "Nd2O3", "space_group": "Ia-3", "share_of_atoms": 0.075, "formation_energy_eV_per_atom": -3.705, "structure_is_from": "the Materials Project"}], "energy_above_that_mixture_meV_per_atom": -1}, "structure": {"cell": {"a": 12.688, "b": 5.864, "c": 7.53, "beta": 107.09}, "sites": [["Nd", "2a", 0, 0, 0], ["Nd", "4i", 0.3069, 0, 0.6632], ["Nd", "4i", 0.3086, 0, 0.1451], ["Mn", "4h", 0, 0.2443, 0.5], ["O", "4i", 0.0008, 0, 0.6685], ["O", "4i", 0.4994, 0, 0.6678], ["O", "8j", 0.1541, 0.2494, 0.0783], ["O", "8j", 0.1548, 0.2566, 0.5759]], "relaxed_in": "r²SCAN+U (U = 1.7 eV on Mn)", "before_relaxation": {"source": "a guess, made by putting other elements into another crystal's structure, and relaxing or resizing it with learned potentials", "space_group": "C2/m", "cell": {"a": 12.624, "b": 5.873, "c": 7.524, "beta": 107.21}, "sites": [["Nd", "2a", 0, 0, 0], ["Nd", "4i", 0.3062, 0, 0.6627], ["Nd", "4i", 0.3071, 0, 0.1445], ["Mn", "4h", 0, 0.2447, 0.5], ["O", "4i", 0.0001, 0, 0.67], ["O", "4i", 0.4994, 0, 0.6691], ["O", "8j", 0.1532, 0.2498, 0.0772], ["O", "8j", 0.157, 0.2587, 0.578]]}}, "notes_on_the_results": {"notes": ["Through its 6 O, Nd1 shares edges with 2 Nd, and corners with 8 Nd (Nd–O–Nd 122 to 123°) and 4 Mn. Through its 7 O, Nd2 shares edges with 6 Nd and 2 Mn, and corners with 3 Nd and 2 Mn. Through its 7 O, Nd3 shares edges with 7 Nd and 2 Mn, and corners with 3 Nd. Through its 6 O, Mn shares edges with 4 Nd and 2 Mn, and corners with 4 Nd.", "The relaxed crystal is itself among the listed phases, one built by analogy with a form of Tm₅Re₂O₁₂.", "Occupations of the d shells' natural orbitals, out of 1 for each spin, with U = 1.7 eV on Mn: Mn, majority 0.99 × 2, 0.96, 0.51, 0.50 and minority 0.33, 0.32, 0.14, 0.13, 0.09.", "The electrons with a U may settle in several states, and this is the lowest that a search found in this cell.", "The crystal comes out as a metal with its U, which suits insulators: a U favours moments, and an order of charges or orbitals that would open a gap can be missed."]}, "run_times": {"relaxation_and_ground_state": ["The learned potential PET-OMat, first guess at the structure, which DFT may not use (19 atoms): 10 s on 4 vCPUs (Intel Xeon).", "Our DFT code, r²SCAN+U single point, 12 runs (19 atoms, spin-polarised): from 22 s (30 k-points, light settings) to 51 s (36 k-points) on 4 vCPUs (Intel Xeon), summing to 6.7 min.", "Our DFT code, r²SCAN+U single point, 30 runs: from 7 s (19 atoms, 120 k-points, light settings) to 5.0 min (38 atoms, 192 k-points, spin-polarised) on 16 vCPUs, summing to 38 min.", "Our DFT code, r²SCAN+U search for the lowest filling of the orbitals, 2 runs (19 atoms, 15 k-points, spin-polarised, light settings): 22 to 29 s each on 4 vCPUs (Intel Xeon).", "Our DFT code, r²SCAN+U relaxation, 2 runs (spin-polarised): 36 s (19 atoms, 162 k-points, 6 steps) and 3.0 min (38 atoms, 80 k-points, 5 steps) on 16 vCPUs (Intel Xeon).", "Our DFT code, r²SCAN+U single point with band energies, 2 runs (19 atoms, 384 k-points, spin-polarised): 53 s (bands at 31 k-points) and 99 s (bands at 238 k-points) on 16 vCPUs (Intel Xeon).", "Together these used 12 vCPU-hours."]}}